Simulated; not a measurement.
{"formula": "TmAgTe2", "space_group": "P-42_1m", "property": "Seebeck coefficient against doping and temperature", "of": {"carriers": "holes"}, "method": {"name": "Boltzmann equation at a constant relaxation time, on HSE06's bands without spin–orbit coupling, as our own script fitted them to its levels and r²SCAN's", "program": "Our DFT code and BoltzTraP2 26.3.1", "known_error": "In our only tests with gaps over 1 eV in r²SCAN, on three oxides and TiCoSb, whose gaps reach 2.2 eV, it fell short of all 14 measured coefficients, typically by a third. Those tests were with spin–orbit coupling."}, "notes": ["BoltzTraP2 interpolated the bands from 214 k-points that symmetry leaves distinct, and misses further points near the edges by about 3 meV.", "Each mass is that of one parabolic band with as many holes and the same conductivity or Seebeck coefficient.", "The values without an axis are for grains of all orientations side by side.", "While one sign of carrier conducts, the coefficient depends on how the relaxation time changes with energy, and not on its length. The second set of values has scattering in proportion to the density of states, which in doped crystals missed measurements by more, nearly always falling short, and sometimes had the wrong sign.", "Doping only moves the Fermi level in the static crystal's bands, which is crude at 10²¹ per cm³. Phonon drag and polarons are left out, and whether the crystal can be so doped or so heated isn't calculated.", "The remaining notes are on the crystal's structure and ground state.", "Tm is calculated as trivalent, with its 4f electrons held in the core, so their moment and levels are left out. Its PAW file is pslibrary's, regenerated with an added f projector that was set by agreement with VASP.", "Tm's empty 4f level may really lie below the conduction band, and narrow the gap.", "r²SCAN+rVV10 puts Cu's and Ag's filled d levels too high, so such a compound's gap is typically 0.6 to 1.1 eV too narrow, and can close.", "The ground state's values with spin–orbit coupling are our DFT code's without it, plus the changes that VASP finds in r²SCAN, since our DFT code can't add it with our PAW files that hold 4f electrons in the core."], "caution": "Some of these results are doubtful; see the notes after them.", "structure": {"cell": {"a": 7.041, "c": 4.57}, "sites": [["Ag", "2a", 0, 0, 0], ["Tm", "2c", 0, 0.5, 0.1973], ["Te", "4e", 0.2023, 0.7023, 0.7096]], "relaxed_in": "r²SCAN+rVV10", "starting_structure": "a calculated one from the Materials Project"}, "values": {"net_doping_per_cm3": [1e+18, 1e+19, 1e+20, 1e+21], "seebeck_coefficient_microvolt_per_K": {"300 K": [369, 182, 66, 38], "600 K": [476, 285, 141, 78], "900 K": [568, 374, 210, 117]}, "seebeck_coefficient_with_scattering_by_density_of_states_microvolt_per_K": {"300 K": [316, 136, 10, -5], "600 K": [403, 210, 46, -1], "900 K": [461, 265, 90, 6]}, "seebeck_coefficient_by_axis_microvolt_per_K": {"a": {"300 K": [369, 182, 68, 40], "600 K": [480, 288, 147, 81], "900 K": [575, 381, 218, 120]}, "c": {"300 K": [368, 182, 63, 33], "600 K": [472, 279, 130, 72], "900 K": [556, 361, 196, 112]}}, "conductivity_over_relaxation_time_1e18_per_ohm_m_s": {"300 K": [0.072, 0.7, 6.1, 44], "600 K": [0.066, 0.65, 5.8, 42], "900 K": [0.058, 0.58, 5.3, 40]}, "conductivity_over_relaxation_time_by_axis_1e18_per_ohm_m_s": {"a": {"300 K": [0.065, 0.64, 5.6, 46], "600 K": [0.061, 0.6, 5.4, 44], "900 K": [0.055, 0.55, 5.1, 41]}, "c": {"300 K": [0.084, 0.83, 7.1, 40], "600 K": [0.076, 0.75, 6.5, 39], "900 K": [0.065, 0.64, 5.7, 37]}}, "undoped_seebeck_coefficient_microvolt_per_K": {"900 K": 72}, "undoped_seebeck_coefficient_with_scattering_by_density_of_states_microvolt_per_K": {"900 K": 540}, "undoped_seebeck_coefficient_by_axis_microvolt_per_K": {"a": {"900 K": 348}, "c": {"900 K": -210}}, "undoped_conductivity_over_relaxation_time_1e18_per_ohm_m_s": {"900 K": 0.001}, "undoped_conductivity_over_relaxation_time_by_axis_1e18_per_ohm_m_s": {"a": {"900 K": 0.00078}, "c": {"900 K": 0.0015}}, "undoped_carriers_of_each_sign_per_cm3": {"900 K": 9800000000000000.0}, "fermi_level_below_the_valence_band_top_eV": {"300 K": [-0.04, 0.03, 0.18, 0.46], "600 K": [-0.15, -0.02, 0.15, 0.44], "900 K": [-0.29, -0.11, 0.11, 0.41]}, "conductivity_mass_in_electron_masses": {"300 K": [0.39, 0.4, 0.46, 0.64], "600 K": [0.43, 0.43, 0.49, 0.67], "900 K": [0.48, 0.49, 0.53, 0.71]}, "seebeck_mass_in_electron_masses": {"300 K": [0.38, 0.38, 0.49, 1.3], "600 K": [0.44, 0.45, 0.6, 1.4], "900 K": [0.59, 0.61, 0.75, 1.5]}, "highest_power_factor_over_relaxation_time_1e10_W_per_m_K2_s": {"300 K": 6.2, "600 K": 26, "900 K": 55}, "doping_at_that_power_factor_per_cm3": {"300 K": 1e+21, "600 K": 1e+21, "900 K": 1e+21}, "seebeck_coefficient_at_that_power_factor_microvolt_per_K": {"300 K": 38, "600 K": 78, "900 K": 117}, "with_a_coefficient_of_at_least_100_microvolt_per_K": {"highest_power_factor_over_relaxation_time_1e10_W_per_m_K2_s": {"300 K": 2.5, "600 K": 19}, "doping_at_that_power_factor_per_cm3": {"300 K": 2e+19, "600 K": 4e+20}, "seebeck_coefficient_at_that_power_factor_microvolt_per_K": {"300 K": 130, "600 K": 101}}, "gap_of_these_bands_eV": 1.4}, "ground_state": {"method": "r²SCAN+rVV10", "program": "our DFT code", "energy_above_hull_meV_per_atom": 0, "magnetic_order_without_4f_moments": "none"}, "notes_on_the_results": {"notes": ["The bands are r²SCAN's, corrected by a fit to HSE06's own levels at 55 k-points. Near the edges the fit misses a point that is left out of it by about 17 meV, on average.", "The bands have a gap of 1.40 eV, against a gap of 1.07 eV in r²SCAN. The 4f electrons of Tm are held in the core. That leaves out their moments, which would scatter the carriers, and their levels, which may lie in the gap and trap them.", "Within 0.3 eV of their top, the valence bands have maxima at Γ (one valley) and at Γ (one valley, shared by 2 bands, 0.22 eV lower).", "These bands leave out spin–orbit coupling, which our DFT code can't give with the PAW files that we made to hold 4f in the core. It would change the coefficient wherever it splits or moves a band's edge. In VASP's r²SCAN, the bands have a gap of 1.00 eV with it, and a gap of 1.06 eV without.", "The undoped values hang on the gap, and the coefficient above all on the assumption that electrons and holes have the same relaxation time. At 900 K they hold only for a perfect crystal, since a real one's defects can outnumber so few carriers. At 300 and 600 K the gap is too wide for the sums to give them.", "The highest power factor is sought among the dopings of 10¹⁷ to 10²¹ per cm³ that give the coefficient the carriers' own sign, and leave the Fermi level within 0.5 eV of the gap. At 300, 600 and 900 K it is still rising at one of those limits. At 300 and 600 K its coefficient is under 100 μV/K in size, so the carriers' own conduction of heat would leave a poor thermoelectric."]}, "run_times": {"this_property": ["Our DFT code, r²SCAN single point, 2 runs (8 atoms): 6 s (48 k-points) and 10 s (160 k-points) on 4 vCPUs (Intel Xeon).", "Our DFT code, r²SCAN single point with band energies, 12 runs (8 atoms, 48 k-points): from 8 s (bands at 6 k-points) to 49 s (bands at 90 k-points) on 4 vCPUs, summing to 4.2 min.", "Gaussian-process model of a hybrid's correction to the bands, 4 runs: 1 to 2 s each on 4 vCPUs (AMD EPYC), summing to 5 s.", "Our DFT code, HSE06 single point with band energies, 3 runs (8 atoms, 45 k-points, light settings): from 1.9 min to 3.4 min (both of those: bands at 14 k-points) on 16 vCPUs, summing to 7.7 min.", "BoltzTraP2, band interpolation and Boltzmann transport (8 atoms, 8 bands, 214 irreducible k-points): 7 s on 4 vCPUs (AMD EPYC).", "BoltzTraP2, band interpolation and search for valleys (8 atoms, 8 bands, 214 irreducible k-points): 7 s on 4 vCPUs (AMD EPYC).", "Together these used 2.4 vCPU-hours."]}}